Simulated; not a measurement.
{"film": "silicon-rich hydrogenated amorphous silicon nitride (SiN:H) with 13% H", "guest": "Ti", "charge": "0", "method": "Plane-wave PAW DFT in our DFT code, at Γ, in fixed periodic cells with one added atom of the guest. Many starts were proposed by a learned potential, and r²SCAN found every structure here, with a cutoff of 330 eV, coarse grids and a held total spin. Energies are single points at those structures, with a free spin and the program's search for lower electronic states, in r²SCAN, r²SCAN+rVV10 and PBEsol at 570 eV, and in HSE06 and DD-PBE0 at 510 eV. (The cutoffs are smooth, and the program's warnings quote their upper ends, 10% higher.) Another method may prefer another site, spin or path than r²SCAN's. DD-PBE0 is PBE0 with 1/ε∞ of exact exchange, here 0.25. A full shell with a wide gap was tested for a magnetic state only in r²SCAN. There is no spin–orbit coupling, and no thermal or zero-point term. A cell's highest filled and lowest empty Kohn–Sham levels are given where they lie at the guest, shifted for its images, which can put them outside the gap.", "cells": "The film is modelled by 5 periodic cells, with no surface, which were chosen from 12 for a low energy and a wide gap. Each was built from chosen groups, with no dangling bond, by Wooten, Winer and Weaire's bond switching on our own rough springs, at a chosen 2.6 g/cm³, so its chemistry is assumed, and a deposited film has more defects. The learned potential PET-MAD-S 1.6 then relaxed each, with or without a brief anneal, and kept whichever of 50 or more local disturbances lowered it, and r²SCAN+rVV10 relaxed it to zero stress. This record uses 2 of them.", "check_against_measurements": "This film and charge haven't been checked. In the method's main check, which it missed, singly charged ions' barriers in SiO₂ and As₂Se₃ were about a quarter too low. Six looser comparisons were from 56% too low to 31% too high, and four disputed or doubtful measurements were missed by factors of 2 to 9.", "known_errors": "Cells' barriers scatter by a median 21% of their mean. A missed chain leaves a barrier too high, and a missed site too low. Searched twice as hard from another seed, 11 barriers under 2.8 eV moved by a mean of 7% (37% at worst). Higher ones are usually too high: 11 moved by a mean of 12% (39% at worst), mostly downwards. The RPA, at r²SCAN's structures, differed from 113 full shells' barriers by a mean of 4%, and VASP's r²SCAN from 14 barriers by 1%. In cells four times as large, 9 barriers at charge +1 moved by a mean of 1.4%, and 3 other saddles weren't found again. Real films have rarer and deeper traps, and other defects, than a few small cells do.", "film_alone": {"atoms_in_a_cell": {"Si": 52, "N": 56, "H": 16}, "density_g_per_cm3": 2.63, "r²SCAN_permittivity_at_Γ_as_a_median_of_three_cells": {"static": 7.06, "optical": 4.07}, "gap_at_Γ_eV": {"r²SCAN": 2.62, "r²SCAN+rVV10": 2.59, "PBEsol": 2.21, "HSE06": 3.29, "DD-PBE0": 4.03}, "flaws_summed_over_these_cells": {"Si with 3 bonds": 2}}, "definitions": "A cell's barrier is the highest top on the lowest chain of hops found that takes the guest from its lowest site to a site at least 10 Å away, and counts from the lowest site. The search, in r²SCAN, pulled the guest from the low sites in many directions, ran elastic bands between some of them, converged the saddles that mattered, and relaxed to both sides of each. The other methods were run only at the first site and r²SCAN's one or two highest tops, so they can miss their own highest. It's that atom's own barrier, with no field and no other defect. The charge is the whole cell's, and the barrier has no correction for its images. The film's strain energy is that of its atoms as they stand, with the guest taken away, over the untouched film. Its lasting change compares the last site with the first, each emptied and relaxed. Two of the film's atoms count as bonded up to 0.33 Å over their covalent radii's sum, unless both are Si, Ge, B or P and they share two or more N, O or C neighbours. A bond is listed as broken or made only if their distance also changes by over 0.5 Å, and a metal's contacts with metals, Si or Ge aren't listed.", "this_charge's_mean_energy_over_the_stablest_at_mid-gap_eV": {"r²SCAN": 0.0, "HSE06": 0.0}, "mean_barrier_eV": {"r²SCAN": 3.06, "r²SCAN+rVV10": 3.07, "PBEsol": 3.15, "HSE06": 3.1, "DD-PBE0": 3.1}, "methods_spread_percent_of_r²SCAN's": 3, "methods_agree_on_the_cells'_order": true, "rates": {"about": "log₁₀ of the rate a second of such a move, from each method's mean barrier, with an assumed prefactor of 10¹³ a second, no field, and the film and the charge unchanged. An error of 0.2 eV is 1.5 powers of ten at 400 °C.", "100 °C": {"r²SCAN": -28.3, "r²SCAN+rVV10": -28.5, "PBEsol": -29.5, "HSE06": -28.9, "DD-PBE0": -28.9, "r²SCAN's_slowest_and_fastest_cells": [-34.3, -22.4]}, "400 °C": {"r²SCAN": -9.9, "r²SCAN+rVV10": -10.0, "PBEsol": -10.6, "HSE06": -10.2, "DD-PBE0": -10.2, "r²SCAN's_slowest_and_fastest_cells": [-13.2, -6.6]}}, "by_cell": {"cell 1": {"search": "13 paths that a learned potential proposed, 1238 pulls (476 of them drawing together atoms of the film that had lost a bond) and 35 bands met 603 sites and 117 converged saddles, in 55,691 force calls, of which the last 14,783 gained little or nothing.", "barrier_eV": {"r²SCAN": 3.5, "r²SCAN+rVV10": 3.48, "PBEsol": 3.45, "HSE06": 3.38, "DD-PBE0": 3.38}, "r²SCAN": {"lowest_site": {"film's_bonds_changed": {"broken": {"Si–H": 1, "Si–Si": 1, "Si–N": 2}, "made": {"Si–Si": 1, "Si–H": 1}}, "neighbours_Å": "N 1.93, N 1.94, N 2.19, Si 2.53, Si 2.59", "cell's_moment_μB": 0, "lowest_empty_level": {"over_the_film's_valence_edge_eV": 2.13, "share_on_the_guest": 0.68}, "film's_strain_energy_eV": 7.72, "atoms_within_3.6_Å_of_the_guest_xyz": "N -0.93 -0.92 1.42; N 1.60 -0.84 -0.70; N -0.37 1.50 -1.55; Si 0.66 2.41 -0.35; Si -1.50 -1.24 -1.71; H -1.34 1.84 -1.56; Si -2.56 -1.02 0.89; Si 0.16 -2.01 2.10; N -2.84 0.67 0.28; N 1.73 -1.21 2.04; Si 2.59 -1.54 0.57; Si -0.04 0.81 -3.13; Si 2.17 -0.85 -2.34; H 1.87 2.47 -1.22; N -0.81 -0.73 -3.21"}, "highest_top": {"distance_from_the_lowest_site_Å": 1.5, "film's_bonds_changed_since_then": {"broken": {"Si–Si": 1}, "made": {"Si–N": 1}}, "neighbours_Å": "H 1.94, N 2.12, Si 2.12, N 2.13, N 2.28", "cell's_moment_μB": 0.0, "guest's_Hirshfeld_moment_μB": 0.06, "highest_filled_level": {"over_the_film's_valence_edge_eV": 0.58, "share_on_the_guest": 0.43}, "lowest_empty_level": {"over_the_film's_valence_edge_eV": 1.86, "share_on_the_guest": 0.7}, "film's_strain_energy_eV": 6.12, "atoms_within_3.6_Å_of_the_guest_xyz": "H 1.91 -0.14 0.29; N -0.12 -1.82 1.08; Si 1.53 -1.13 -0.95; N -2.09 -0.38 -0.13; N 1.09 0.25 -1.98; H 1.65 1.10 -1.93; Si -1.72 -2.11 0.51; Si -2.81 0.82 0.97; Si -0.62 -2.27 -2.10; Si -2.86 -0.40 -1.80; Si 0.78 3.33 -0.31; H 0.08 -0.98 3.30; Si 1.00 -3.02 1.58; N -2.26 2.43 1.35"}, "hops": [{"top_eV": 3.5, "neighbours_at_the_top_Å": "H 1.94, N 2.12, Si 2.12, N 2.13, N 2.28", "next_site_eV": 1.79, "neighbours_there_Å": "H 1.78, N 1.87, N 2.31, Si 2.66", "guest_moves_Å": 2.3, "film's_largest_move_Å": 2.6, "lesser_sites_passed": 2}, {"top_eV": 3.28, "top_is": "the highest point of a pull or a band, as no saddle converged", "neighbours_at_the_top_Å": "N 1.99, N 2.11, N 2.30, H 2.37, Si 2.47, Si 2.63, N 2.70, N 2.89", "next_site_eV": 1.93, "neighbours_there_Å": "N 1.78, N 2.02, N 2.35, N 2.41, Si 2.42, N 2.80", "guest_moves_Å": 1.8, "film's_largest_move_Å": 2.1, "lesser_sites_passed": 6}, {"top_eV": 2.87, "neighbours_at_the_top_Å": "N 2.02, N 2.30, N 2.31, N 2.40, Si 2.45, Si 2.48", "next_site_eV": 1.72, "neighbours_there_Å": "N 1.86, H 1.97, N 2.01, N 2.21, Si 2.47", "guest_moves_Å": 3.7, "film's_largest_move_Å": 1.9, "lesser_sites_passed": 6}, {"top_eV": 2.79, "neighbours_at_the_top_Å": "H 1.72, N 2.42, N 2.45, Si 2.49, N 2.64, Si 2.67, Si 2.69", "next_site_eV": 1.73, "neighbours_there_Å": "H 1.97, N 2.37, N 2.44, Si 2.44, N 2.71", "guest_moves_Å": 3.0, "film's_largest_move_Å": 1.9, "lesser_sites_passed": 5}, {"top_eV": 2.51, "neighbours_at_the_top_Å": "N 2.09, H 2.32, N 2.47, N 2.62, N 2.72, Si 2.83", "next_site_eV": 1.18, "neighbours_there_Å": "N 1.99, N 2.29, Si 2.37, N 2.39, N 2.63", "guest_moves_Å": 1.4, "film's_largest_move_Å": 0.8}, {"top_eV": 3.45, "neighbours_at_the_top_Å": "H 1.73, N 1.84, N 2.41, Si 2.43", "next_site_eV": 2.22, "neighbours_there_Å": "H 1.70, N 1.88, N 2.16, N 2.41, Si 2.67", "guest_moves_Å": 3.4, "film's_largest_move_Å": 1.6, "lesser_sites_passed": 1}], "film's_bonds_changed_at_the_end": {"broken": {"Si–Si": 1, "Si–H": 1, "Si–N": 1}, "made": {"Si–Si": 1, "Si–N": 2}}, "lasting_change_in_the_film_eV": -5.59}}, "cell 2": {"search": "7 paths that a learned potential proposed, 687 pulls (188 of them drawing together atoms of the film that had lost a bond) and 23 bands met 300 sites and 59 converged saddles, in 28,701 force calls, of which the last 3,687 gained little or nothing.", "barrier_eV": {"r²SCAN": 2.62, "r²SCAN+rVV10": 2.66, "PBEsol": 2.84, "HSE06": 2.83, "DD-PBE0": 2.83}, "r²SCAN": {"lowest_site": {"film's_bonds_changed": {"broken": {"Si–N": 1, "Si–H": 1}, "made": {"Si–Si": 1, "Si–H": 1}}, "neighbours_Å": "H 1.84, H 2.06, N 2.09, N 2.30, N 2.32, N 2.54, N 2.62", "cell's_moment_μB": 2.0, "guest's_Hirshfeld_moment_μB": 1.5, "highest_filled_level": {"over_the_film's_valence_edge_eV": 1.2, "share_on_the_guest": 0.69}, "film's_strain_energy_eV": 4.53, "atoms_within_3.6_Å_of_the_guest_xyz": "H -0.46 1.40 1.10; H -1.81 0.39 -0.88; N -0.34 -2.02 -0.39; N 1.60 1.63 -0.21; N 0.34 0.29 -2.28; Si 0.21 -2.18 1.23; N -0.74 -1.02 2.21; N 1.86 -1.38 1.23; Si -1.38 0.14 -2.33; Si 0.94 2.22 1.34; Si 1.05 1.81 -1.84; N 1.28 0.92 2.65; Si -0.54 -2.65 -1.95; Si -0.07 0.14 3.42; Si 2.62 -0.11 2.26; Si 2.86 -2.09 -0.03"}, "highest_top": {"distance_from_the_lowest_site_Å": 9.6, "film's_bonds_changed_since_then": {"broken": {"Si–Si": 1, "Si–H": 1, "Si–N": 4}, "made": {"Si–N": 1, "Si–H": 2}}, "neighbours_Å": "N 1.97, N 2.02, N 2.06, N 2.44, Si 2.57", "cell's_moment_μB": 0.0, "guest's_Hirshfeld_moment_μB": 0.27, "highest_filled_level": {"over_the_film's_valence_edge_eV": 1.24, "share_on_the_guest": 0.26}, "lowest_empty_level": {"over_the_film's_valence_edge_eV": 2.05, "share_on_the_guest": 0.54}, "film's_strain_energy_eV": 9.51, "atoms_within_3.6_Å_of_the_guest_xyz": "N -0.63 -1.85 -0.25; N 1.80 0.20 -0.90; N -1.25 1.27 -1.03; N 0.12 -0.11 2.43; Si -1.74 1.05 1.58; H -2.25 -0.51 1.46; Si 1.85 1.80 -1.42; Si -0.84 2.88 -0.55; N 0.87 2.92 -0.51; Si -0.96 -2.77 1.12; Si 3.07 -0.84 -0.51; H 0.35 2.40 2.13; Si -0.99 -2.64 -1.69; Si 0.17 -1.81 2.84; N 3.04 -0.96 1.23; Si -2.73 1.00 -1.83; Si 0.76 1.34 3.07; H 2.59 -2.18 -0.82; H -1.35 3.20 0.82"}, "hops": [{"top_eV": 0.67, "neighbours_at_the_top_Å": "H 1.84, H 1.87, N 2.05, N 2.26, N 2.61", "next_site_eV": 0.23, "neighbours_there_Å": "H 1.86, H 1.87, H 1.99, N 2.08, N 2.24", "guest_moves_Å": 1.6, "film's_largest_move_Å": 0.5}, {"top_eV": 2.16, "neighbours_at_the_top_Å": "H 1.74, H 1.88, N 2.04, Si 2.91", "next_site_eV": 0.63, "neighbours_there_Å": "H 1.79, N 1.95, H 2.00, Si 2.38, Si 2.46, Si 2.67", "guest_moves_Å": 2.6, "film's_largest_move_Å": 1.2, "lesser_sites_passed": 4}, {"top_eV": 2.27, "neighbours_at_the_top_Å": "N 2.00, N 2.09, Si 2.30, Si 2.39, Si 2.40, Si 2.51", "next_site_eV": 1.22, "neighbours_there_Å": "H 1.99, N 2.14, H 2.46, Si 2.57, Si 2.92", "guest_moves_Å": 3.2, "film's_largest_move_Å": 0.4, "lesser_sites_passed": 1}, {"top_eV": 2.62, "neighbours_at_the_top_Å": "H 1.96, H 2.07, N 2.40, N 2.43, N 2.75", "next_site_eV": 1.94, "neighbours_there_Å": "H 1.95, H 2.13, H 2.26, N 2.26, N 2.30", "guest_moves_Å": 2.8, "film's_largest_move_Å": 0.5, "lesser_sites_passed": 2}, {"top_eV": 2.58, "neighbours_at_the_top_Å": "H 1.99, H 2.10, N 2.28, N 2.30, H 2.39, N 2.72", "next_site_eV": 1.69, "neighbours_there_Å": "N 1.95, N 1.96, N 1.98, Si 2.43, N 2.75", "guest_moves_Å": 2.3, "film's_largest_move_Å": 1.5, "lesser_sites_passed": 5}, {"top_eV": 2.62, "neighbours_at_the_top_Å": "N 1.97, N 2.02, N 2.06, N 2.44, Si 2.57", "next_site_eV": 1.38, "neighbours_there_Å": "N 1.95, N 2.08, N 2.10, N 2.30, H 2.40", "guest_moves_Å": 1.4, "film's_largest_move_Å": 2.0}], "film's_bonds_changed_at_the_end": {"broken": {"Si–Si": 1, "Si–H": 1, "Si–N": 3}, "made": {"Si–N": 1, "Si–H": 1}}, "lasting_change_in_the_film_eV": -0.43}}}, "doubts": ["Some of these results are doubtful; see the notes after them."], "notes_on_the_results": {"doubts": ["At the highest top in cell 2, the state in r²SCAN, r²SCAN+rVV10 and PBEsol has a moment of about 0 μB, but the structure was found with 2."]}, "run_times": ["further relaxations at one charge, in r²SCAN at the searches' cutoff, in our DFT code, 2 runs (125 atoms): 163 to 183 s each on one H100.", "a stretch of the search for hops, in r²SCAN at the searches' cutoff, in our DFT code, 7 runs (125 atoms): 594 to 3,104 s each on one H100.", "searches for saddles and their ends with a learned potential, and not DFT, 4 runs (125 atoms): 643 to 764 s each on one shared H100.", "saddles from proposed paths, in r²SCAN at the searches' cutoff, in our DFT code, 2 runs (125 atoms): 428 to 455 s each on one H100.", "single points in r²SCAN, with the search for lower states, in our DFT code, 8 runs (124 to 125 atoms): 80 to 1,924 s each on 8 vCPUs (AMD EPYC 9755).", "single points in r²SCAN, then r²SCAN+rVV10, then PBEsol, with the search for lower states, in our DFT code, 6 runs (125 atoms): 216 to 641 s each on 8 vCPUs (AMD EPYC 9755).", "single points in HSE06, then DD-PBE0, with the search for lower states, in our DFT code, 6 runs (125 atoms): 28 to 62 s each on one H100.", "relaxations of the film with the guest taken out, in r²SCAN at the searches' cutoff, in our DFT code, 2 runs (124 atoms): 367 to 393 s each on 4 vCPUs (AMD EPYC 9755).", "bands that could complete a lower chain, in r²SCAN at the searches' cutoff, in our DFT code, 2 runs (125 atoms): 116 to 147 s each on one H100."]}